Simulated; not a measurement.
{"formula": "RbSb2", "space_group": "C2/m", "property": "band gap", "method": {"name": "HSE06, without phonons or spin–orbit coupling, but for the values that name the coupling", "program": "dft"}, "notes": ["The change that spin–orbit coupling makes to the gap is from HSE06 made self-consistent with it.", "In our tests on 16 gaps under 4 eV, HSE06 with the coupling was 0.2 eV narrower than measured on average, and it can be 1 eV narrower in an ionic crystal.", "Coordinates of k are in the reciprocal axes of the conventional cell."], "structure": {"cell": {"a": 13.911, "b": 4.166, "c": 8.592, "beta": 105.25}, "sites": [["Rb", "4i", 0.1637, 0, 0.1993], ["Sb", "4i", 0.0968, 0, 0.6093], ["Sb", "4i", 0.4331, 0, 0.1847]], "relaxed_in": "r²SCAN+rVV10", "starting_structure": "a calculated one from the Materials Project"}, "values": {"band_gap_eV": 0.88, "gap_type": "indirect", "valence_top_at": "zone-boundary point k = (1, 0, 0)", "conduction_bottom_at": "zone-boundary point k = (0, 0, 0.5)", "least_direct_gap_eV": 1.24, "least_direct_gap_at": "zone-boundary point k = (1, 0, 0)", "band_gap_with_spin_orbit_eV": 0.83, "least_direct_gap_with_spin_orbit_eV": 1.19}, "ground_state": {"method": "r²SCAN+rVV10", "program": "dft", "energy_above_hull_meV_per_atom": 0, "band_gap_eV": 0.62, "band_gap_with_spin_orbit_eV": 0.57, "magnetic_order": "none"}, "notes_on_the_results": {"on_the_method": {"known_error": "In our tests on 27 semiconductors to which it gave under 1 eV, HSE06 missed the measured gap by 0.2 eV on average."}}, "run_times": {"this_property": ["HSE06 single point with band energies, 2 runs (6 atoms): 11 s (16 k-points, bands at 1 k-point) and 23 s (80 k-points, bands at 5 k-points) on 16 vCPUs (AMD EPYC).", "HSE06+SOC single point with band energies (6 atoms, 16 k-points, bands at 1 k-point): 55 s on 16 vCPUs (AMD EPYC).", "Together these used 24 vCPU-minutes."]}}